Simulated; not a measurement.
{"series": "The Ta adatom on Ta2Si (CuAl2 type)", "what_changes": "the face", "about": "These values are gathered from the members' own records, and the series may have further members that aren't given here. A pair of members is compared in the methods that have both. The methods disagree on it if two put it in opposite orders, each by more than any stated margin, and it's otherwise too close to tell if one is within that margin. Signs are counted likewise. A percentage is null where the mean size is within the margin. Agreement between methods doesn't show that they're right.", "quantities": [{"quantity": "its migration barrier in the easiest direction, in eV", "methods_and_checks": ["Plane-wave DFT, on the structures of each member's meta-GGA, which began from a learned potential's search. PBEsol and RPBE are single points. A migration barrier is the highest saddle of the lowest route found on which the defect advances without end, over the lowest form that has the same atoms, which needn't lie on that route. The faces are bare and relaxed, and are ideal cuts unless a note says otherwise. A plane's energy here is the mean of an ideal cut's two sides, so a single face of another plane can be lower. This method missed its lab check. The main method differed from 11 measured barriers of a metal's own adatom, on faces of Al, Cu, Ir, Rh and W, by 22% on average (9 too high), and gave no value for 1 more. Our limit for passing is 20%. Vacancies, formation energies and compounds' faces are unchecked."], "members": [{"member": "(101)", "note": "Its cell has 60 sites. In r²SCAN the Ta adatom on (101) rests at 0 K as Ta on Si's site and Si adatom, which is 0.25 eV lower, and its barrier counts from there. From the route's own lowest form its barrier is 1.37 eV in r²SCAN. In r²SCAN the Si adatom on (101) forms for under 0.15 eV, so in equilibrium this face wouldn't stay as it was cut. In r²SCAN the Ta vacancy on (101) forms for under 0.15 eV, so in equilibrium this face wouldn't stay as it was cut.", "r²SCAN": 1.61, "PBEsol": 1.46, "RPBE": 1.49}, {"member": "(110)", "note": "Its cell has 60 sites. In r²SCAN the Ta adatom on (110) rests at 0 K as Ta on Si's site and Si adatom, which is 0.23 eV lower, and its barrier counts from there. In r²SCAN the Si adatom on (110) forms for under 0.15 eV, so in equilibrium this face wouldn't stay as it was cut. In r²SCAN the Ta vacancy on (110) forms for under 0.15 eV, so in equilibrium this face wouldn't stay as it was cut.", "r²SCAN": 2.19, "PBEsol": 2.17, "RPBE": 2.01}, {"member": "(211)", "note": "Its cell has 72 sites. In r²SCAN the Ta adatom on (211) rests at 0 K as Ta on Si's site and Si adatom, which is 0.47 eV lower, and its barrier counts from there. From the route's own lowest form its barrier is 0.59 eV in r²SCAN. Some of its structures, but not all, have moments on the slab's held underside, and their magnetism lowers them by up to 0.02 eV in r²SCAN. So that much of its energies' differences may not be the defect's own. We chose this cut among ideal ones. In r²SCAN the Si adatom on (211) forms for under 0.15 eV, so in equilibrium this face wouldn't stay as it was cut. In r²SCAN the Ta vacancy on (211) forms for under 0.15 eV, so in equilibrium this face wouldn't stay as it was cut.", "r²SCAN": 1.5, "PBEsol": 1.37, "RPBE": 1.37}, {"member": "(211), in a rearranged cut", "note": "Its cell has 75 sites. From the route's own lowest form its barrier is 1.17 eV in r²SCAN. Its face's top atoms have shifted, to a form that DFT puts under the ideal cut. Some of its structures, but not all, have moments on the slab's held underside, and their magnetism lowers them by up to 0.04 eV in r²SCAN. So that much of its energies' differences may not be the defect's own. In r²SCAN the Si adatom on (211) forms for under 0.15 eV, so in equilibrium this face wouldn't stay in this form.", "r²SCAN": 1.46, "PBEsol": 1.48, "RPBE": 1.31}], "agreement": {"margin": 0.05, "all methods": {"on_each_member's_sign": {"agree": 4, "disagree": 0}, "on_each_pair's_order": {"agree": 4, "disagree": 1, "too_close_to_tell": 1}}, "PBEsol against r²SCAN": {"on_each_member's_sign": {"agree": 4, "disagree": 0}, "on_each_pair's_order": {"agree": 4, "disagree": 0, "too_close_to_tell": 2}, "mean_difference": -0.07, "mean_absolute_difference_as_percent_of_the_mean_size": 4.7, "mean_absolute_difference_in_changes_between_members_as_percent_of_their_mean_size": 27.0}, "RPBE against r²SCAN": {"on_each_member's_sign": {"agree": 4, "disagree": 0}, "on_each_pair's_order": {"agree": 5, "disagree": 0, "too_close_to_tell": 1}, "mean_difference": -0.145, "mean_absolute_difference_as_percent_of_the_mean_size": 8.6, "mean_absolute_difference_in_changes_between_members_as_percent_of_their_mean_size": 8.7}}}, {"quantity": "its activation energy in the easiest direction, with its effective formation from the bulk at the exact composition, in eV", "methods_and_checks": ["Plane-wave DFT, on the structures of each member's meta-GGA, which began from a learned potential's search. PBEsol and RPBE are single points. A migration barrier is the highest saddle of the lowest route found on which the defect advances without end, over the lowest form that has the same atoms, which needn't lie on that route. The faces are bare and relaxed, and are ideal cuts unless a note says otherwise. A plane's energy here is the mean of an ideal cut's two sides, so a single face of another plane can be lower. This method missed its lab check. The main method differed from 11 measured barriers of a metal's own adatom, on faces of Al, Cu, Ir, Rh and W, by 22% on average (9 too high), and gave no value for 1 more. Our limit for passing is 20%. Vacancies, formation energies and compounds' faces are unchecked."], "members": [{"member": "(101)", "note": "Its cell has 60 sites. In r²SCAN the Ta adatom on (101) rests at 0 K as Ta on Si's site and Si adatom, which is 0.25 eV lower, and its barrier counts from there. From the route's own lowest form its barrier is 1.37 eV in r²SCAN. In r²SCAN the Si adatom on (101) forms for under 0.15 eV, so in equilibrium this face wouldn't stay as it was cut. In r²SCAN the Ta vacancy on (101) forms for under 0.15 eV, so in equilibrium this face wouldn't stay as it was cut.", "r²SCAN": 1.92, "PBEsol": 1.72, "RPBE": 1.77}, {"member": "(110)", "note": "Its cell has 60 sites. In r²SCAN the Ta adatom on (110) rests at 0 K as Ta on Si's site and Si adatom, which is 0.23 eV lower, and its barrier counts from there. In r²SCAN the Si adatom on (110) forms for under 0.15 eV, so in equilibrium this face wouldn't stay as it was cut. In r²SCAN the Ta vacancy on (110) forms for under 0.15 eV, so in equilibrium this face wouldn't stay as it was cut.", "r²SCAN": 3.67, "PBEsol": 3.54, "RPBE": 3.41}, {"member": "(211)", "note": "Its cell has 72 sites. In r²SCAN the Ta adatom on (211) rests at 0 K as Ta on Si's site and Si adatom, which is 0.47 eV lower, and its barrier counts from there. From the route's own lowest form its barrier is 0.59 eV in r²SCAN. Some of its structures, but not all, have moments on the slab's held underside, and their magnetism lowers them by up to 0.02 eV in r²SCAN. So that much of its energies' differences may not be the defect's own. We chose this cut among ideal ones. In r²SCAN the Si adatom on (211) forms for under 0.15 eV, so in equilibrium this face wouldn't stay as it was cut. In r²SCAN the Ta vacancy on (211) forms for under 0.15 eV, so in equilibrium this face wouldn't stay as it was cut.", "r²SCAN": 2.5, "PBEsol": 2.38, "RPBE": 2.31}, {"member": "(211), in a rearranged cut", "note": "Its cell has 75 sites. From the route's own lowest form its barrier is 1.17 eV in r²SCAN. Its face's top atoms have shifted, to a form that DFT puts under the ideal cut. Some of its structures, but not all, have moments on the slab's held underside, and their magnetism lowers them by up to 0.04 eV in r²SCAN. So that much of its energies' differences may not be the defect's own. In r²SCAN the Si adatom on (211) forms for under 0.15 eV, so in equilibrium this face wouldn't stay in this form.", "r²SCAN": 2.22, "PBEsol": 2.19, "RPBE": 2.06}], "agreement": {"margin": 0.05, "all methods": {"on_each_member's_sign": {"agree": 4, "disagree": 0}, "on_each_pair's_order": {"agree": 6, "disagree": 0}}, "PBEsol against r²SCAN": {"on_each_member's_sign": {"agree": 4, "disagree": 0}, "on_each_pair's_order": {"agree": 6, "disagree": 0}, "mean_difference": -0.12, "mean_absolute_difference_as_percent_of_the_mean_size": 4.7, "mean_absolute_difference_in_changes_between_members_as_percent_of_their_mean_size": 9.4}, "RPBE against r²SCAN": {"on_each_member's_sign": {"agree": 4, "disagree": 0}, "on_each_pair's_order": {"agree": 6, "disagree": 0}, "mean_difference": -0.19, "mean_absolute_difference_as_percent_of_the_mean_size": 7.4, "mean_absolute_difference_in_changes_between_members_as_percent_of_their_mean_size": 6.5}}}]}